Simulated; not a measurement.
{"formula": "Ba2RhIrIn4", "space_group": "Amm2", "property": "orbital make-up of the electronic states", "method": {"name": "r²SCAN, with Löwdin's projections of the states", "program": "our DFT code", "known_error": "In our tests on 61 crystals, our DFT code and VASP agreed within 0.05 eV on a centre and 1 point on a share nine times in ten, but another choice of orbitals often changes a share by 10 to 60% of itself, and typically moves a centre by 0.1 eV, or by 0.3 for an early metal's d and 0.7 for a metal's p."}, "notes": ["Our DFT code projects the states on free atoms' orbitals, made orthogonal by Löwdin's method, and our own script averages over energy, so counts and shares are approximate.", "A shell's centre is the mean energy of the middle 80% of its filled states, over all its element's atoms, and its marks are the means around their 10% and 90% points. Its count includes its share of the bonds, so a formally empty shell has one too.", "Energies are from the Fermi level, and states are counted down to −12 eV, or −17 for Ba 5p, In 5s and In 5p. A shell may have gaps between its marks, so its centre is a mean and needn't be a level. Weight in a distant band can pull a mark far out, and the centre too.", "Densities of states are of both spins, and are converged to about 5%, except beside narrow peaks and in dips. Those at the Fermi level are averaged over about 0.1 eV, so beside a steep edge they take in its tail.", "The rest of the states lies in shells that aren't named, such as most elements' outer s, or in no orbital, as between the atoms. Most metals' empty p shells aren't projected on, so their neighbours' counts and shares take in part of that weight.", "The empty d shell of Ba is projected on for the shares, and not for the counts.", "The d shell of Ba is wide enough to take in part of the neighbours' states, so its weight at the Fermi level can be too high.", "These states are calculated without spin–orbit coupling, which would split Ba 5p, In 5p and Ir 5d."], "structure": {"cell": {"a": 8.055, "b": 4.493, "c": 11.617}, "sites": [["Ba", "2a", 0, 0, 0], ["Ba", "2b", 0.5, 0, 0.0999], ["Rh", "2a", 0, 0, 0.2643], ["Ir", "2b", 0.5, 0, 0.8317], ["In", "4c", 0.1939, 0, 0.717], ["In", "4c", 0.3049, 0, 0.3806]], "relaxed_in": "r²SCAN", "starting_structure": "a calculated one from the Open Quantum Materials Database"}, "values": {"filled_shells": {"Ba 5p": {"electrons_per_atom": 5.9, "centre_eV": -13.64, "lower_mark_eV": -13.9, "upper_mark_eV": -13.0}, "Rh 4d": {"electrons_per_atom": 8.6, "centre_eV": -1.91, "lower_mark_eV": -3.2, "upper_mark_eV": -0.9}, "Ir 5d": {"electrons_per_atom": 8.3, "centre_eV": -2.04, "lower_mark_eV": -3.5, "upper_mark_eV": -0.9}, "In 5s": {"electrons_per_atom": 1.3, "centre_eV": -5.59, "lower_mark_eV": -7.7, "upper_mark_eV": -2.0}, "In 5p": {"electrons_per_atom": 2.2, "centre_eV": -2.59, "lower_mark_eV": -7.4, "upper_mark_eV": -0.4}}, "states_at_the_fermi_level_per_eV_per_atom": 0.45, "mean_states_per_eV_per_atom_in_ranges_from_the_fermi_level": {"−1.5 to 0 eV": 0.66, "−0.3 to 0 eV": 0.52, "0 to 0.3 eV": 0.45, "0 to 1.5 eV": 0.46}, "shares_at_the_fermi_level_percent": {"In 5p": 47, "Ba 5d": 17, "Ir 5d": 13, "Rh 4d": 11, "In 5s": 5, "the rest": 7}, "states_at_the_fermi_level_per_eV_per_atom_of_its_element": {"Ba 5d": 0.3, "Rh 4d": 0.41, "Ir 5d": 0.46, "In 5s": 0.043, "In 5p": 0.42}}, "ground_state": {"method": "r²SCAN", "program": "our DFT code", "energy_above_hull_meV_per_atom": 19, "magnetic_order": "none"}, "notes_on_the_results": {"notes": ["Within 1.5 eV of the Fermi level the density of states, per eV and atom and averaged over about 0.1 eV, is highest (0.87) at −0.85 eV. Within 1.5 eV of the Fermi level it is lowest (0.34) at +1.40 eV."]}, "run_times": {"this_property": ["Our DFT code, r²SCAN single point with density of states, 2 runs (8 atoms, 405 k-points, 2,048-point k-mesh for the density of states): 66 to 73 s each on 16 vCPUs (AMD EPYC).", "Of these, the runs added for the analysis of the shells (methods run: r²SCAN) used 19 vCPU-minutes.", "Of these, the runs added for the analysis of the Fermi level (methods run: r²SCAN) used 18 vCPU-minutes.", "A calculation may also rest on runs that weren't added for it."]}}